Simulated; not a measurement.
{"formula": "Ba2Mo2N5", "space_group": "C2/m", "property": "electric field gradients and quadrupole couplings", "method": {"name": "r²SCAN", "program": "dft", "known_error": "In our tests on 74 crystals, 83 quadrupole couplings of various elements lay typically 10% from the measured ones, and within 25% four times in five, though small ones can be far off."}, "notes": ["The gradients are for atoms at rest. Vzz is the tensor's principal value of largest size. A coupling is the size of eQVzz/h, for the isotope's tabulated quadrupole moment Q (Stone, IAEA, INDC(NDS)-0833, 2021). A site's number counts its element's sites in the structure's order."], "caution": "Some of these results are doubtful; see the notes after them.", "values": {"sites": {"Ba": {"Vzz_1e21_V_per_m2": -10.8, "asymmetry": 0.67, "isotope": "137Ba", "quadrupole_coupling_size_MHz": 61.7, "highest_NQR_line_MHz": 33.0}, "Mo": {"Vzz_1e21_V_per_m2": 13.3, "asymmetry": 0.34, "isotope": "95Mo", "quadrupole_coupling_size_MHz": 7.06, "highest_NQR_line_MHz": 2.07}, "N1": {"Vzz_1e21_V_per_m2": 1.76, "asymmetry": 0.54, "Vzz_axis": "along b", "isotope": "14N", "quadrupole_coupling_size_MHz": 0.868, "highest_NQR_line_MHz": 0.767}, "N2": {"Vzz_1e21_V_per_m2": -2.81, "asymmetry": 0.06, "Vzz_axis": "towards a neighbouring Mo", "isotope": "14N", "quadrupole_coupling_size_MHz": 1.39, "highest_NQR_line_MHz": 1.06}, "N3": {"Vzz_1e21_V_per_m2": -1.1, "asymmetry": 0.49, "Vzz_axis": "at 60° to its shortest bond (to Mo)", "isotope": "14N", "quadrupole_coupling_size_MHz": 0.542, "highest_NQR_line_MHz": 0.473}}}, "structure": {"cell": {"a": 11.639, "b": 3.974, "c": 6.652, "beta": 100.83}, "sites": [["Ba", "4i", 0.4131, 0, 0.6843], ["Mo", "4i", 0.1491, 0, 0.8999], ["N", "2a", 0, 0, 0], ["N", "4i", 0.1231, 0, 0.6309], ["N", "4i", 0.3245, 0, 0.0221]], "relaxed_in": "r²SCAN", "starting_structure": "a guess, made by putting other elements into another crystal's structure, and relaxing or resizing it with learned potentials"}, "ground_state": {"method": "r²SCAN", "program": "dft", "energy_above_hull_meV_per_atom": 0, "magnetic_order": "none"}, "notes_on_the_results": {"notes": ["By Löwdin's projections, N1's p orbital along the axis of Vzz holds 1.31 electrons, and the two across it 1.41 each on average; N2's p orbital along the axis of Vzz holds 1.33 electrons, and the two across it 1.32 each on average; N3's p orbital along the axis of Vzz holds 1.46 electrons, and the two across it 1.37 each on average. These counts move charge from anions to cations, so they compare only between sites with like neighbours, and to about 0.03 electron. In our tests an imbalance of under 0.2 electron followed the gradient poorly.", "At Ba and Mo, a coarser mesh of k-points may change the gradient by up to a quarter, or by 0.04 × 10²¹ V/m² where it is small."]}, "run_times": {"this_property": ["r²SCAN single point with electric field gradients, 2 runs (9 atoms): 15 s (1,470 k-points) and 25 s (2,940 k-points) on 16 vCPUs (AMD EPYC).", "r²SCAN single point (9 atoms, 640 k-points): 12 s on 16 vCPUs (AMD EPYC).", "Together these used 14 vCPU-minutes."]}}